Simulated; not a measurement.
{"material": "amorphous Ti₅₅N₂₅Si₂₀", "nominal_atomic_percent": {"N": 25, "Si": 20, "Ti": 55}, "how_its_cells_were_made": "The learned potential PET-MAD-S 1.6 cooled 6 melts of about 100 atoms (starting temperature 2700 to 3100 K) at 60 to 200 K/ps, with its pressure corrected to DFT's, to 45% of their starting temperature, and then to 300 K in a few ps. VASP, in r²SCAN at one k-point, without spin, then relaxed each glass's atoms and volume at 0 K. Springs keep nitrogen atoms from pairing while a cell is hot, so a real melt might lose that nitrogen as gas. So fast a quench leaves more disorder than a real glass has, and the composition may really crystallise or unmix. A quench can leave far fewer Si–N bonds than a sputtered film has.", "cell": "Number 1 of 6. One cell's values scatter about the glass's.", "atoms_in_the_cell": {"N": 24, "Si": 20, "Ti": 54}, "structure": {"method": "A learned potential's quench, relaxed in r²SCAN by VASP.", "cubic_cell_side_angstrom": 10.901, "positions_angstrom": {"N": [[1.37, 6.53, 5.56], [9.47, 7.46, 1.28], [7.32, 7.61, 8.82], [9.1, 4.83, 4.52], [5.65, 8.74, 2.77], [0.32, 0.05, 7.84], [3.16, 5.23, 2.13], [10.07, 8.01, 8.82], [4.34, 7.1, 0.35], [9.75, 4.62, 1.55], [7.19, 5.34, 6.35], [6.19, 3.24, 4.52], [2.21, 7.65, 7.79], [9.98, 5.6, 7.04], [8.46, 10.04, 9.54], [10.45, 9.75, 3.63], [7.94, 7.28, 3.95], [3.1, 0.64, 7.98], [3.1, 0.78, 4.02], [0.38, 2.32, 2.14], [9.74, 8.42, 5.95], [6.86, 8.48, 0.25], [1.57, 9.74, 5.79], [10.49, 1.07, 10.25]], "Si": [[4.55, 6.01, 5.19], [2.74, 9.95, 1.54], [2.41, 8.17, 3.09], [4.59, 5.09, 8.73], [5.87, 0.5, 0.32], [1.19, 2.94, 6.66], [10.31, 1.99, 5.28], [2.94, 2.51, 10.69], [6.41, 10.58, 5.19], [1.83, 9.32, 10.44], [5.04, 9.11, 6.74], [6.9, 4.49, 9.04], [2.05, 5.01, 10.01], [5.93, 2.71, 1.46], [8.1, 1.88, 1.94], [3.19, 3.71, 5.49], [7.31, 2.18, 7.89], [6.39, 5.43, 1.87], [9.09, 3.61, 9.27], [7.91, 0.07, 7.0]], "Ti": [[0.13, 4.95, 5.39], [8.69, 8.2, 10.48], [2.05, 9.72, 7.82], [4.55, 6.86, 2.68], [3.74, 7.59, 9.25], [1.09, 0.8, 0.84], [4.32, 4.71, 0.46], [4.81, 1.73, 4.62], [2.56, 0.76, 6.02], [3.68, 0.16, 9.87], [9.48, 6.22, 2.94], [3.35, 2.79, 8.06], [1.64, 2.32, 3.77], [8.72, 6.62, 5.66], [1.77, 3.88, 1.58], [10.25, 2.76, 0.43], [8.85, 6.15, 8.7], [2.45, 6.9, 0.89], [1.54, 10.37, 3.77], [5.5, 2.52, 9.75], [6.64, 10.72, 2.71], [2.86, 8.06, 5.67], [10.54, 10.38, 6.09], [2.24, 5.69, 3.89], [8.35, 1.02, 10.22], [8.57, 8.69, 7.65], [1.31, 1.39, 8.96], [8.69, 9.24, 4.37], [6.49, 9.51, 9.31], [5.1, 0.7, 7.34], [3.87, 1.27, 1.99], [6.14, 6.72, 7.34], [10.45, 10.07, 9.47], [8.67, 4.07, 6.66], [0.12, 8.71, 1.78], [6.19, 8.08, 4.62], [9.88, 1.68, 7.8], [7.92, 4.14, 0.56], [5.06, 9.0, 0.86], [6.2, 6.69, 10.37], [2.58, 5.68, 7.17], [10.08, 0.73, 3.03], [0.27, 4.52, 8.34], [10.42, 5.86, 0.27], [0.28, 7.95, 4.48], [9.82, 3.49, 3.17], [7.39, 7.82, 2.08], [4.26, 9.91, 3.85], [7.62, 1.93, 5.11], [0.16, 7.28, 7.04], [0.94, 7.28, 9.41], [4.53, 4.06, 3.34], [6.96, 5.16, 4.33], [5.7, 3.89, 6.55]]}}, "density": {"method": "The volume that VASP's r²SCAN gave after the learned potential's quench.", "known_error": "Against 31 measured amorphous metals it was 3% high on average, and its root-mean-square error in a change was 9%.", "g_per_cm3": 4.46}, "resistivity": {"method": "Calculated by the Kubo–Greenwood formula, in r²SCAN without spin, by our plane-wave PAW DFT code, at 500 eV on a shifted 3×3×3 mesh. The formula's delta function is broadened to a half-width of 0.1 eV at 1/e of its height. The conductivity is averaged over the axes. The structure is VASP's relaxed one, with no thermal motion, so the temperature enters only by the Fermi function. Spin–orbit coupling, localisation beyond the cell, and a real sample's impurities, voids and surfaces are left out.", "known_error": "It narrowly missed our bar on 93 measured amorphous metals with under 40% of Mn, Fe and Co. It was about 10% low on average, and the root-mean-square error of the logarithm was 26% (32% among films), against 53% for one constant. By a split made afterwards, the 71 that are based on transition metals give 21% against 28%, with 83% of clearly different pairs in the right order, where our bar is 85%. All ten that measure over 300 µΩ cm came out at 0.4 to 0.7 of that. Only one of the 93 held nitrogen, and none was a boride or phosphide of an early transition metal.", "at_300_k_microohm_cm": 237.0, "at_other_broadenings_microohm_cm": {"0.05 eV": 238.0, "0.2 eV": 226.0, "0.4 eV": 211.0}, "notes_on_the_results": {"cautions": ["The ten checked alloys that were calculated at over 200 µΩ cm came out at 0.5 to 1.4 of their measured values, and mostly too low."]}}, "density_of_states": {"method": "Our sums over the same levels, in r²SCAN without spin, by our plane-wave PAW DFT code, each broadened by exp(−x²/s²) with s = 0.15 eV, and counting both spins.", "known_error": "It wasn't checked against measurements. A measured Sommerfeld coefficient is larger than the bare one, by the electrons' coupling to vibrations and spins.", "at_the_fermi_level_per_ev_and_atom": 0.57}, "run_times": ["r²SCAN ground state and Kubo–Greenwood sums in our DFT code (98 atoms): 144 s on 16 vCPUs (AMD EPYC)."]}